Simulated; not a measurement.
{"formula": "La2MnC2", "space_group": "C2/m", "property": "magnetic moments under pressure", "method": {"name": "r²SCAN, from cells of slightly less and more volume with the shape and atoms relaxed, at 0 K", "program": "dft", "known_error": "In our tests of r²SCAN on three strongly magnetic metals, the net moment's fall with pressure was within 12% of the measured one in two of them, but three times too small in YFe₂, and in 29 crystals whose d ln m/d ln V was 1 or more, another meta-GGA found no magnetic order in half, and typically differed by a factor of two in the rest."}, "notes": ["The remaining notes are on the crystal's structure and ground state.", "r²SCAN can give a metal moments that are too large, or that the real one lacks, and can choose the wrong order."], "values": {"log_moment_slope_with_log_volume": 4.48, "hydrostatic_bulk_modulus_GPa": 77.1}, "structure": {"cell": {"a": 11.474, "b": 5.485, "c": 6.822, "beta": 121.91}, "sites": [["La", "4i", 0.0394, 0, 0.2919], ["La", "4i", 0.3141, 0, 0.8642], ["Mn", "4i", 0.3721, 0, 0.3707], ["C", "4i", 0.1935, 0, 0.1341], ["C", "4i", 0.4942, 0, 0.7058]], "relaxed_in": "r²SCAN", "starting_structure": "a calculated one from the Alexandria database"}, "ground_state": {"method": "r²SCAN", "program": "dft", "energy_above_hull_meV_per_atom": 95, "magnetic_order": "antiferromagnetic"}, "notes_on_the_results": {"notes": ["With 2% less and more volume (steps of 0.02 in ln V), and the shape and atoms relaxed, in the same magnetic order, the pressure changes by +1.59 and −1.49 GPa, which is a bulk modulus of 77.1 GPa. Each 1% of volume changes a by 0.32%, b by 0.26% and c by 0.34%, and the angles too.", "The integral of the spin density's size, which is 0.39 μB per atom, changes by −9.69% when squeezed and by +8.24% when stretched, so d ln m/d ln V is 4.48."]}, "run_times": {"this_property": ["r²SCAN relaxation in a fixed cell, 9 runs (20 atoms, 252 k-points, spin-polarised): from 59 s (2 steps) to 5.1 min (5 steps) on 16 vCPUs, summing to 23 min."]}}